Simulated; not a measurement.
{"formula": "SrBi2Te4", "space_group": "R-3m", "property": "refractive index and optical absorption", "method": {"name": "r²SCAN with spin–orbit coupling, by independent particles, with the shift that would give HSE06's gap without the coupling, and without excitons, local fields or phonons", "program": "dft"}, "notes": ["Optical spectrum by independent particles, in the DFT code with r²SCAN and spin–orbit coupling, on the structure that r²SCAN+rVV10 relaxed, without excitons, local fields or phonons. Each transition is smeared by 0.1 eV, which limits how well an onset is placed.", "The remaining notes are on the crystal's structure and ground state.", "Without spin–orbit coupling, the gap in r²SCAN+rVV10 of a compound of Pb, Bi or Po can be far wider than the real one, as it is in PbTe and Bi₂Te₃.", "With spin–orbit coupling a gap in r²SCAN+rVV10 is usually too narrow, so it needn't be nearer the real one than the gap without."], "caution": "Some of these results are doubtful; see the notes after them.", "values": {"refractive_index_at_589_nm": null, "onset_of_direct_absorption_at_1_per_μm_eV": null}, "structure": {"cell": {"a": 4.482, "c": 43.178}, "sites": [["Sr", "3a", 0, 0, 0], ["Bi", "6c", 0, 0, 0.4273], ["Te", "6c", 0, 0, 0.1322], ["Te", "6c", 0, 0, 0.2864]], "relaxed_in": "r²SCAN+rVV10", "starting_structure": "a calculated one, made by putting other elements into a structure from the Materials Project or the Crystallography Open Database and relaxing it with the learned potential PET-OMat"}, "ground_state": {"method": "r²SCAN+rVV10", "program": "dft", "energy_above_hull_meV_per_atom": 39, "magnetic_order": "none"}, "notes_on_the_results": {"notes": ["Since the unshifted direct gap with the coupling is so narrow, none of the figures in these notes is given as a value.", "Every transition is moved up by 0.19 eV, which without the coupling would make the least direct gap 1.12 eV, as in HSE06. The coupling narrows r²SCAN's least direct gap by 0.92 eV, to 0.01 eV, which the shift makes 0.19 eV. It narrows r²SCAN's band gap by 0.92 eV, and the same change turns the 1.12 eV in HSE06 into 0.19 eV.", "Averaged over polarisations, absorption reaches 1 per μm (10⁴ cm⁻¹) at 0.19 eV, which is at the band gap of 0.19 eV, and 10 per μm at 0.19 eV. At 589 nm (2.10 eV) it is 43 per μm.", "All polarisations reach 1 per μm together, at 0.19 eV.", "Up to 7 eV, the mean ε₂ has a peak of 20 at 2.6 eV.", "With the ions held, the mean permittivity is 286.69 in the static limit, for a long-wave index of 16.93 and a birefringence of 16.071. At 589 nm the mean refractive index is 4.17 (3.95 across c and 4.69 along c), with a birefringence of 0.739. That photon's energy lies above the direct gap, so the index there is the real part of a complex one, and can change fast with the wavelength. The mean index doesn't rise from 656 nm to 486, where it is 4.19 and 3.86, so it has no Abbe number.", "Sunlight (AM1.5G) offers 69.0 mA/cm² above the band gap of 0.19 eV, of which a film 500 nm thick on a mirror, with no reflection at its front, absorbs 69.0. With only the radiative loss of a perfect absorber with that gap, the film's efficiency would be 1.4%.", "Without the coupling, by the same functional and shift, absorption would reach 1 per μm at 1.38 eV, which is 0.26 eV above its band gap of 1.12 eV; the spread between polarisations would be 0.09 eV; at 589 nm the absorption would be 26 per μm and the index 5.01; the film's efficiency would be 26.6%.", "Local fields would lower the index and the absorption most for light polarised perpendicular to its layers. The shift exceeds the unshifted direct gap with the coupling, so the strength of the absorption near the edge is uncertain. With the coupling the unshifted direct gap is under 0.15 eV. In this sum one k-point at so narrow a gap stands for its whole cell of the mesh, or is missed, so the absorption near the edge and the permittivity can be out several times over."], "on_the_method": {"known_error": "Our tests don't cover a spectrum that fails its checks."}}, "run_times": {"this_property": ["r²SCAN single point, 2 runs (7 atoms): 8 s (49 k-points) and 12 s (169 k-points) on 4 vCPUs (AMD EPYC).", "r²SCAN single point with band energies, 2 runs (7 atoms, 98 k-points): 10 s (bands at 3 k-points) and 26 s (bands at 59 k-points) on 4 vCPUs (AMD EPYC).", "HSE06 single point with band energies (7 atoms, 100 k-points, bands at 1 k-point): 34 s on 16 vCPUs (AMD EPYC).", "r²SCAN+SOC single point with band energies (7 atoms, 100 k-points, with a search for the band edges over many further k-points): 16 s on 16 vCPUs (AMD EPYC).", "r²SCAN+SOC ground state and band symmetries (7 atoms, 6×6×6 k-mesh): 55 s on 16 vCPUs (AMD EPYC).", "r²SCAN+SOC single point with independent-particle optics (7 atoms, 169 k-points, 4,563-point k-mesh for the optics, 96 empty bands): 30 min on 16 vCPUs (AMD EPYC).", "r²SCAN single point with independent-particle optics (7 atoms, 169 k-points, 4,563-point k-mesh for the optics, 48 empty bands): 2.2 min on 16 vCPUs (AMD EPYC).", "r²SCAN single point with independent-particle optics (7 atoms, 128 k-points, 48 empty bands): 16 min on 4 vCPUs (AMD EPYC).", "Together these used 10 vCPU-hours."]}}